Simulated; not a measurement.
{"formula": "Rb3SrPb2F9", "space_group": "P-3m1", "property": "band gap", "method": {"name": "HSE06, without phonons or spin–orbit coupling, but for the values that name the coupling", "program": "dft", "known_error": "In our tests on ten halides of Tl or Pb, HSE06 without spin–orbit coupling missed the measured gap by 0.3 eV on average, either way."}, "notes": ["The change that spin–orbit coupling makes to the gap is from HSE06 made self-consistent with it.", "In our tests on five halides of Tl or Pb, HSE06's gap with the coupling was 0.4 to 1.0 eV narrower than the measured one."], "values": {"band_gap_eV": 4.92, "gap_type": "direct", "valence_top_at": "Γ", "conduction_bottom_at": "Γ", "least_direct_gap_eV": 4.92, "band_gap_with_spin_orbit_eV": 4.42, "least_direct_gap_with_spin_orbit_eV": 4.42}, "structure": {"cell": {"a": 6.728, "c": 8.38}, "sites": [["Rb", "1a", 0, 0, 0], ["Rb", "2d", "1/3", "2/3", 0.2743], ["Sr", "1b", 0, 0, 0.5], ["Pb", "2d", "1/3", "2/3", 0.8219], ["F", "3e", 0.5, 0, 0], ["F", "6i", 0.1576, 0.8424, 0.6793]], "relaxed_in": "r²SCAN", "starting_structure": "a calculated one from the Alexandria database"}, "ground_state": {"method": "r²SCAN", "program": "dft", "energy_above_hull_meV_per_atom": 73, "band_gap_eV": 4.19, "band_gap_with_spin_orbit_eV": 3.67, "magnetic_order": "none"}, "run_times": {"this_property": ["HSE06 single point with band energies (15 atoms, 18 k-points, bands at 1 k-point): 15 s on 16 vCPUs (Intel Xeon).", "HSE06 single point (15 atoms, 18 k-points): 6 s on 16 vCPUs (AMD EPYC).", "HSE06+SOC single point (15 atoms, 18 k-points): 48 s on 16 vCPUs (Intel Xeon).", "Together these used 18 vCPU-minutes."]}}